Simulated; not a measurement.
{"series": "The Ca–Cd system: Hall coefficients", "what_changes": "the structure, and the share of Cd where the formulas differ", "about": "These values are gathered from the members' own records, and the series may have further members that aren't given here. A pair of members is compared in the methods that have both. The methods disagree on it if two put it in opposite orders, each by more than any stated margin, and it's otherwise too close to tell if one is within that margin. Signs are counted likewise. A percentage is null where the mean size is within the margin. Agreement between methods doesn't show that they're right.", "quantities": [{"quantity": "the mean weak-field Hall coefficient at 295 K, for equal mean free paths, in 1e-10 m³/C", "methods_and_checks": ["Plane-wave PAW DFT, on perfect crystals at zero pressure, some of which may really be disordered, or stable only at another pressure or temperature. The main method is r²SCAN. Every method takes the main one's 0 K lattice. The transport is semiclassical, and the scattering isn't calculated: all states are assumed to have equal paths. The mean is a third of the Hall tensor's trace, and is negative for electrons. Our Hall coefficients missed their lab check, which was fixed beforehand for equal paths. In 15 nonmagnetic compounds at room temperature, two of them silicides and none an aluminide, the main method's differed from the measured ones by a median 59%, with one sign wrong, and 5 of 14 elements' signs were wrong too. For equal times the compounds' differed by 57%, with no sign wrong. With the phonons' own scattering they differed by 39%, with no sign wrong, in the 14 that gave a value. Most of the measurements are of films or were read off figures, and three doubtful ones were left out. Other studies of three of our worst misses, which we looked for only afterwards, differ from those used by up to tenfold and lie nearer to ours, so these figures may overstate our errors up to twofold."], "members": [{"member": "CaCd (Pm-3m)", "note": "In r²SCAN its bands' parts of the mean Hall coefficient for equal paths nearly cancel, so unequal scattering could change even its sign.", "r²SCAN": 0.47, "PBEsol": 0.557, "LAK": 0.422, "HSE06": 0.383, "r²SCAN with spin–orbit coupling": 0.441}, {"member": "CaCd2 (Imma)", "note": "In HSE06 the program warned of a possible lower state, with a gap or unpaired spins, though true metals can get that warning too. None was searched for. For a field along at least one axis, the Hall coefficient's sign depends on the scattering. In r²SCAN its bands' parts of the mean Hall coefficient for equal paths nearly cancel, so unequal scattering could change even its sign.", "r²SCAN": 0.08, "PBEsol": -0.047, "LAK": 0.12, "HSE06": 0.17, "r²SCAN with spin–orbit coupling": 0.162}, {"member": "CaCd2 (P6_3/mmc)", "r²SCAN": 8.18, "PBEsol": 4.97, "LAK": 9.61, "HSE06": 10.3, "r²SCAN with spin–orbit coupling": 8.46}], "agreement": {"margin": 0.05, "all methods": {"on_each_member's_sign": {"agree": 2, "disagree": 0, "too_close_to_tell": 1}, "on_each_pair's_order": {"agree": 3, "disagree": 0}}, "PBEsol against r²SCAN": {"on_each_member's_sign": {"agree": 2, "disagree": 0, "too_close_to_tell": 1}, "on_each_pair's_order": {"agree": 3, "disagree": 0}, "mean_difference": -1.08, "mean_absolute_difference_as_percent_of_the_mean_size": 39.2, "mean_absolute_difference_in_changes_between_members_as_percent_of_their_mean_size": 40.7}, "LAK against r²SCAN": {"on_each_member's_sign": {"agree": 3, "disagree": 0}, "on_each_pair's_order": {"agree": 3, "disagree": 0}, "mean_difference": 0.474, "mean_absolute_difference_as_percent_of_the_mean_size": 17.4, "mean_absolute_difference_in_changes_between_members_as_percent_of_their_mean_size": 18.2}, "HSE06 against r²SCAN": {"on_each_member's_sign": {"agree": 3, "disagree": 0}, "on_each_pair's_order": {"agree": 3, "disagree": 0}, "mean_difference": 0.708, "mean_absolute_difference_as_percent_of_the_mean_size": 26.3, "mean_absolute_difference_in_changes_between_members_as_percent_of_their_mean_size": 27.2}, "r²SCAN with spin–orbit coupling against r²SCAN": {"on_each_member's_sign": {"agree": 3, "disagree": 0}, "on_each_pair's_order": {"agree": 3, "disagree": 0}, "mean_difference": 0.111, "mean_absolute_difference_as_percent_of_the_mean_size": 4.5, "mean_absolute_difference_in_changes_between_members_as_percent_of_their_mean_size": 3.8}}}, {"quantity": "the mean weak-field Hall coefficient at 295 K, for equal relaxation times, in 1e-10 m³/C", "methods_and_checks": ["Plane-wave PAW DFT, on perfect crystals at zero pressure, some of which may really be disordered, or stable only at another pressure or temperature. The main method is r²SCAN. Every method takes the main one's 0 K lattice. The transport is semiclassical, and the scattering isn't calculated: all states are assumed to have equal times. The mean is a third of the Hall tensor's trace, and is negative for electrons. Our Hall coefficients missed their lab check, which was fixed beforehand for equal paths. In 15 nonmagnetic compounds at room temperature, two of them silicides and none an aluminide, the main method's differed from the measured ones by a median 59%, with one sign wrong, and 5 of 14 elements' signs were wrong too. For equal times the compounds' differed by 57%, with no sign wrong. With the phonons' own scattering they differed by 39%, with no sign wrong, in the 14 that gave a value. Most of the measurements are of films or were read off figures, and three doubtful ones were left out. Other studies of three of our worst misses, which we looked for only afterwards, differ from those used by up to tenfold and lie nearer to ours, so these figures may overstate our errors up to twofold."], "members": [{"member": "CaCd (Pm-3m)", "note": "In r²SCAN its bands' parts of the mean Hall coefficient for equal paths nearly cancel, so unequal scattering could change even its sign.", "r²SCAN": -0.045, "PBEsol": 0.182, "LAK": -0.13, "HSE06": -0.159, "r²SCAN with spin–orbit coupling": -0.031}, {"member": "CaCd2 (Imma)", "note": "In HSE06 the program warned of a possible lower state, with a gap or unpaired spins, though true metals can get that warning too. None was searched for. For a field along at least one axis, the Hall coefficient's sign depends on the scattering. In r²SCAN its bands' parts of the mean Hall coefficient for equal paths nearly cancel, so unequal scattering could change even its sign.", "r²SCAN": 1.2, "PBEsol": 1.08, "LAK": 1.01, "HSE06": 0.853, "r²SCAN with spin–orbit coupling": 1.37}, {"member": "CaCd2 (P6_3/mmc)", "r²SCAN": 6.41, "PBEsol": 4.14, "LAK": 7.6, "HSE06": 7.75, "r²SCAN with spin–orbit coupling": 6.36}], "agreement": {"margin": 0.05, "all methods": {"on_each_member's_sign": {"agree": 2, "disagree": 1}, "on_each_pair's_order": {"agree": 3, "disagree": 0}}, "PBEsol against r²SCAN": {"on_each_member's_sign": {"agree": 2, "disagree": 0, "too_close_to_tell": 1}, "on_each_pair's_order": {"agree": 3, "disagree": 0}, "mean_difference": -0.721, "mean_absolute_difference_as_percent_of_the_mean_size": 34.2, "mean_absolute_difference_in_changes_between_members_as_percent_of_their_mean_size": 38.7}, "LAK against r²SCAN": {"on_each_member's_sign": {"agree": 2, "disagree": 0, "too_close_to_tell": 1}, "on_each_pair's_order": {"agree": 3, "disagree": 0}, "mean_difference": 0.305, "mean_absolute_difference_as_percent_of_the_mean_size": 19.1, "mean_absolute_difference_in_changes_between_members_as_percent_of_their_mean_size": 21.4}, "HSE06 against r²SCAN": {"on_each_member's_sign": {"agree": 2, "disagree": 0, "too_close_to_tell": 1}, "on_each_pair's_order": {"agree": 3, "disagree": 0}, "mean_difference": 0.293, "mean_absolute_difference_as_percent_of_the_mean_size": 23.5, "mean_absolute_difference_in_changes_between_members_as_percent_of_their_mean_size": 26.1}, "r²SCAN with spin–orbit coupling against r²SCAN": {"on_each_member's_sign": {"agree": 2, "disagree": 0, "too_close_to_tell": 1}, "on_each_pair's_order": {"agree": 3, "disagree": 0}, "mean_difference": 0.0447, "mean_absolute_difference_as_percent_of_the_mean_size": 3.1, "mean_absolute_difference_in_changes_between_members_as_percent_of_their_mean_size": 3.4}}}, {"quantity": "the transverse magnetoresistance at 295 K, in 10 T and for a path of 10 nm, in %", "methods_and_checks": ["Plane-wave PAW DFT, on perfect crystals at zero pressure, some of which may really be disordered, or stable only at another pressure or temperature. The main method is r²SCAN. Every method takes the main one's 0 K lattice. The transport is semiclassical, and the scattering isn't calculated: all states are assumed to have equal paths. It's a mean over three axes at right angles, and has no lab check."], "members": [{"member": "CaCd (Pm-3m)", "r²SCAN": 1.7, "PBEsol": 1.7, "LAK": 1.8, "HSE06": 1.8, "r²SCAN with spin–orbit coupling": 1.5}, {"member": "CaCd2 (Imma)", "note": "In HSE06 the program warned of a possible lower state, with a gap or unpaired spins, though true metals can get that warning too. None was searched for.", "r²SCAN": 3.3, "PBEsol": 3.4, "LAK": 3.3, "HSE06": 3.4, "r²SCAN with spin–orbit coupling": 3.0}, {"member": "CaCd2 (P6_3/mmc)", "r²SCAN": 4.4, "PBEsol": 4.8, "LAK": 4.6, "HSE06": 4.5, "r²SCAN with spin–orbit coupling": 4.5}], "agreement": {"margin": 0.01, "all methods": {"on_each_member's_sign": {"agree": 3, "disagree": 0}, "on_each_pair's_order": {"agree": 3, "disagree": 0}}, "PBEsol against r²SCAN": {"on_each_member's_sign": {"agree": 3, "disagree": 0}, "on_each_pair's_order": {"agree": 3, "disagree": 0}, "mean_difference": 0.167, "mean_absolute_difference_as_percent_of_the_mean_size": 5.3, "mean_absolute_difference_in_changes_between_members_as_percent_of_their_mean_size": 14.8}, "LAK against r²SCAN": {"on_each_member's_sign": {"agree": 3, "disagree": 0}, "on_each_pair's_order": {"agree": 3, "disagree": 0}, "mean_difference": 0.1, "mean_absolute_difference_as_percent_of_the_mean_size": 3.2, "mean_absolute_difference_in_changes_between_members_as_percent_of_their_mean_size": 7.4}, "HSE06 against r²SCAN": {"on_each_member's_sign": {"agree": 3, "disagree": 0}, "on_each_pair's_order": {"agree": 3, "disagree": 0}, "mean_difference": 0.1, "mean_absolute_difference_as_percent_of_the_mean_size": 3.2, "mean_absolute_difference_in_changes_between_members_as_percent_of_their_mean_size": 0.0}, "r²SCAN with spin–orbit coupling against r²SCAN": {"on_each_member's_sign": {"agree": 3, "disagree": 0}, "on_each_pair's_order": {"agree": 3, "disagree": 0}, "mean_difference": -0.133, "mean_absolute_difference_as_percent_of_the_mean_size": 6.4, "mean_absolute_difference_in_changes_between_members_as_percent_of_their_mean_size": 14.8}}}]}